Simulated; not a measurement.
{"formula": "Pd6ZnSb", "space_group": "P4/mmm", "property": "electric field gradients and quadrupole couplings", "method": {"name": "r²SCAN", "program": "our DFT code", "known_error": "In our tests on 74 crystals, 83 quadrupole couplings of various elements lay typically 10% from the measured ones, and within 25% four times in five, though small ones can be far off."}, "notes": ["The gradients are for atoms at rest. Vzz is the tensor's principal value of largest size. A coupling is the size of eQVzz/h, for the isotope's tabulated quadrupole moment Q (Stone, IAEA, INDC(NDS)-0833, 2021). A site's number counts its element's sites in the structure's order.", "Spin–orbit coupling is left out, which can move the gradients at and beside Sb. In our tests it moved some heavy elements' by next to nothing, and Bi's in Bi₂Se₃ by over half."], "caution": "Some of these results are doubtful; see the notes after them.", "values": {"sites": {"Pd1": {"Vzz_1e21_V_per_m2": -2.18, "asymmetry": 0.0, "isotope": "105Pd", "quadrupole_coupling_size_MHz": 34.8, "highest_NQR_line_MHz": 10.5}, "Pd2": {"Vzz_1e21_V_per_m2": -7.69, "asymmetry": 0.0, "isotope": "105Pd", "quadrupole_coupling_size_MHz": 123, "highest_NQR_line_MHz": 36.8}, "Pd3": {"Vzz_1e21_V_per_m2": -5.6, "asymmetry": 0.12, "isotope": "105Pd", "quadrupole_coupling_size_MHz": 89.3, "highest_NQR_line_MHz": 26.7}, "Zn": {"Vzz_1e21_V_per_m2": 0.57, "asymmetry": 0.0, "isotope": "67Zn", "quadrupole_coupling_size_MHz": 1.68, "highest_NQR_line_MHz": 0.503}, "Sb": {"Vzz_1e21_V_per_m2": 1.42, "asymmetry": 0.0, "Vzz_axis": "along c", "isotope": "121Sb", "quadrupole_coupling_size_MHz": 18.7, "highest_NQR_line_MHz": 5.61}}}, "structure": {"cell": {"a": 3.967, "c": 7.81}, "sites": [["Pd", "1a", 0, 0, 0], ["Pd", "1b", 0, 0, 0.5], ["Pd", "4i", 0, 0.5, 0.2428], ["Zn", "1c", 0.5, 0.5, 0], ["Sb", "1d", 0.5, 0.5, 0.5]], "relaxed_in": "r²SCAN", "starting_structure": "a calculated one, made by putting other elements into a structure from the Materials Project or the Crystallography Open Database and relaxing it with the learned potential PET-OMat"}, "ground_state": {"method": "r²SCAN", "program": "our DFT code", "energy_above_hull_meV_per_atom": 37, "magnetic_order": "none"}, "notes_on_the_results": {"notes": ["By Löwdin's projections, Sb's p orbital along the axis of Vzz holds 1.03 electrons, and the two across it 1.03 each on average. These counts move charge from anions to cations, so they compare only between sites with like neighbours, and to about 0.03 electron. In our tests an imbalance of under 0.2 electron followed the gradient poorly.", "The gradient at Pd1, Pd2 and Pd3 is what is left of large parts that cancel. In our repeats of gradients over 0.3 × 10²¹ V/m² that passed our other checks, our DFT code's and VASP's sizes differed by over a quarter at 3 of 36 sites of Pd and 12 of 55 of Pt.", "At Pd1, Pd2, Pd3 and Zn, a coarser mesh of k-points may change the gradient by up to a quarter, or by 0.04 × 10²¹ V/m² where it is small.", "The remaining notes are on the crystal's structure and ground state.", "Another structure of this formula, one from Alexandria in space group P4/mmm too but with its atoms arranged differently, lies 6 meV per atom below the crystal."]}, "run_times": {"this_property": ["Our DFT code, r²SCAN single point with electric field gradients (8 atoms, 3,150 k-points): 18 s on 16 vCPUs (AMD EPYC).", "Our DFT code, r²SCAN single point with electric field gradients (8 atoms, 1,536 k-points): 32 s on 4 vCPUs (AMD EPYC).", "Our DFT code, r²SCAN single point (8 atoms, 810 k-points): 30 s on 4 vCPUs (AMD EPYC).", "Together these used 8.9 vCPU-minutes."]}}